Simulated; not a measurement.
{"formula": "Ba4MgSi2N6", "space_group": "Fddd", "property": "point defect", "of": {"defect": "O on N's site", "site": ["N", "32h", 0.0855, 0.3705, 0.4431]}, "method": {"name": "HSE06 supercell at one k-point, with the atoms held where r²SCAN left them after a search in PBEsol, and corrected for its size", "program": "VASP 6.6.1, with our DFT code for the band gap and the permittivities, and pydefect 0.10.1 for the correction", "known_error": "Twenty donors' levels were 0.13 eV from measured ones on average, but the eight deeper than 0.1 eV were 0.3 off and the worst 1.2."}, "notes": ["Only the nearest neighbours are listed, so longer bonds may be left out.", "The remaining notes are on the crystal's structure and ground state.", "The gap in r²SCAN is typically 20 to 30% too narrow, by our tests."], "caution": "Some of these results are doubtful; see the notes after them.", "values": {"host_band_gap_eV": 2.56, "stable_charges": [1, 0], "further_charges_may_be_stable": true, "transition_levels": [{"charges": "+1/0", "above_valence_band_eV": 2.53, "below_conduction_band_eV": 0.02, "kind": "shallow donor"}]}, "structure": {"origin_choice": 2, "cell": {"a": 7.89, "b": 11.363, "c": 20.414}, "sites": [["Ba", "16g", 0.125, 0.125, 0.2938], ["Ba", "16g", 0.125, 0.125, 0.4749], ["Mg", "8a", 0.125, 0.125, 0.125], ["Si", "16e", 0.4671, 0.125, 0.125], ["N", "16f", 0.125, 0.5099, 0.125], ["N", "32h", 0.0855, 0.3705, 0.4431]], "relaxed_in": "r²SCAN", "starting_structure": "a calculated one from the Materials Project"}, "ground_state": {"method": "r²SCAN", "program": "our DFT code", "energy_above_hull_meV_per_atom": 0, "magnetic_order": "none"}, "notes_on_the_results": {"notes": ["Charges from +1 to −1 were calculated, in a supercell of 78 atoms whose images lie 11.4 Å apart. There, at one mean-value k-point, away from Γ, VASP relaxed ten defect structures with PBEsol, and then, with r²SCAN, the best at each charge that the defect held. A relaxation stops, often at its first step in the second functional, once it is predicted to gain under 4 meV more in the first or 8 meV in the second, and that gain is counted. One that runs out of steps may have up to 50 meV left. The size correction (after Kumagai and Oba) uses a static permittivity of 19 to 26 by axis. Of two sites it is on the one that is lowest at a charge of +1, by 0.49 eV in PBEsol. Its other charges were started only there, and on another site its levels may differ.", "VASP then ran HSE06 on two of the defect's structures and on the perfect cell, with the atoms held. Those are the states that were stable in r²SCAN or might become so, and the hybrid hasn't tested any other charge. The valence-band top is the perfect cell's highest level, moved by r²SCAN's step from its k-point to the true top, and the gap of 2.6 eV is HSE06's by our DFT code.", "As the Fermi level rises through the gap, the defect's charge goes from +1 to 0. (+1/0) is shallow: no deeper state of its electron was found, and a hydrogen-like model with a calculated band mass of 0.81 free-electron masses binds it by roughly 0.024 eV. No negative state was found to be stable in the gap.", "Counting from the valence-band top, the study from r²SCAN's energies, in the same gap, has (+1/0) shallow, about 0.024 eV from the conduction-band bottom by a hydrogen-like model.", "At a charge of +1, it has 1 Si at 1.71 Å and 1 Mg at 2.24 Å, where N had 1 Si at 1.74 Å and 1 Mg at 2.17 Å.", "In HSE06 some of the charge is in a band at a charge of 0, so that state is left out.", "At a charge of −1 the extra electrons spread widely from each of the search's usual starting structures that settled in PBEsol, whose conduction band lies too low. So three distorted starting structures were relaxed again at a k-point where that band lies 0.31 eV higher. None gave a settled structure with those electrons localised in the gap. A DX centre isn't ruled out.", "These further numbers aren't settled. A state at a charge of 0 isn't counted, since some of the charge is in a band. If it is counted, then by HSE06's own states, at +1 and 0, (+1/0) lies 0.13 eV below the conduction-band bottom. The energy of so spread an electron depends on the cell. At its one k-point, the perfect crystal's lowest empty level lies 0.10 eV above the conduction-band bottom, and the electron gains up to 0.10 eV by exchange with itself.", "A shallow level's depth isn't the hybrid's own, since the model takes its mass and permittivity from the study in r²SCAN. HSE06 often makes so wide a gap too narrow, by a few tenths of an eV or, in the widest, by over 2 eV, so levels may lie further from one edge or both than is given, and one just inside the true gap may be missed."]}, "run_times": {"this_property": ["Our DFT code, r²SCAN single point (26 atoms, 24 k-points): 19 s on 4 vCPUs (AMD EPYC).", "Our DFT code, HSE06 single point with band energies (26 atoms, 24 k-points, bands at 3 k-points): 3.1 min on 16 vCPUs (AMD EPYC).", "Our DFT code, r²SCAN single point with band energies (26 atoms, 63 k-points, bands at 4 k-points): 8 s on 16 vCPUs (AMD EPYC).", "Our DFT code, r²SCAN DFPT Γ-point phonons, permittivity and Born charges with their ground state (26 atoms, 45 k-points, further k-points of its own for the field's response): 74 s on 16 vCPUs (AMD EPYC).", "pydefect, finite-size charge corrections, 10 runs: 2 to 3 s each on 4 vCPUs, summing to 25 s.", "Its runs, timed or not, include those on the perfect crystal, and the semilocal search for the defect's structures."]}}